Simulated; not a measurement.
{"formula": "Tm3Sb", "space_group": "P4_2/n", "property": "optical response and colour of a metal", "method": {"name": "r²SCAN+rVV10", "program": "our DFT code", "known_error": "In our tests on 21 metals, its reflectance near 633 nm missed the measured one by 4 percentage points in the median, but by 19 to 28 in copper, TiN and AuAl₂, and in an earlier test by 38 in VN."}, "notes": ["The spectrum is that of independent particles, without local fields or spin–orbit coupling. The free electrons' damping isn't calculated, but taken as 0.1 eV. The transitions between bands are smeared by 0.1 eV, and their lifetimes, which would smooth peaks and dips, are left out.", "A reflectance is a flat surface's at normal incidence, and the colour is that of its mirror reflection in daylight. They and ε are means over polarisations. The film is free-standing and has that mean ε, and the sunlight is AM1.5G. The sphere is far smaller than the wavelength, and a value for a range is a mean over photon energy.", "These are the figures of the magnetic order that is given, and can change much with that order. The plasma energy and colour can be far off if the moments are false. The 4f electrons of Tm are held in the core, so every transition from or to them is missing.", "The lowest plasmon is taken as the first energy at which ε₁ rises through zero with an ε₂ under 2, or under 5 if that zero is sharp. The strongest peak of energy loss can lie far higher. Over 8 eV ε₁ often grazes zero, so the plasmon can be many eV wide, and another zero could have counted. Its energy hasn't been tested against measurement.", "The remaining notes are on the crystal's structure and ground state.", "Tm is calculated as trivalent, with its 4f electrons held in the core, so their moment and levels are left out. Its PAW file is pslibrary's, regenerated with an added f projector that was set by agreement with VASP.", "The ground state's values with spin–orbit coupling are our DFT code's without it, plus the changes that VASP finds in r²SCAN, since our DFT code can't add it with our PAW files that hold 4f electrons in the core."], "caution": "The crystal's structure or ground state is in some doubt; see the notes after the results.", "values": {"unscreened_plasma_energy_of_free_electrons_eV": 1.47, "least_unscreened_plasma_energy_over_polarisations_eV": 1.17, "polarisation_of_plasmon_and_onset": "along c", "lowest_plasmon_eV": 14.71, "interband_onset_eV": null, "reflectance_percent": {"450 nm": 37, "550 nm": 44, "633 nm": 49, "650 nm": 50}, "permittivity_at_633_nm": {"ε1": -0.72, "ε2": 14}, "interband_ε2": {"0.5 eV": 57, "0.75 eV": 39, "1 eV": 26, "1.25 eV": 20, "1.5 eV": 18, "2 eV": 13, "3 eV": 9.5, "5 eV": 7.4}, "plasmonic_quality_−ε1/ε2_at_633_nm": 0.05, "colour_CIELAB": {"L*": 72, "a*": 2, "b*": 8, "C*": 8}, "sunlight_absorbed_by_an_opaque_piece_percent": 50, "daylight_through_a_10_nm_film_percent": 37, "width_of_hyperbolic_range_eV": 0.0, "absorption_of_a_small_sphere_in_water_um2_per_um3": {"400 to 700 nm": 21, "700 to 1350 nm": 6.9}, "mean_interband_ε2_from_800_to_2500_nm": 30}, "structure": {"origin_choice": 2, "cell": {"a": 12.103, "c": 6.058}, "sites": [["Tm", "8g", 0.0343, 0.5731, 0.2345], ["Tm", "8g", 0.1046, 0.2199, 0.0376], ["Tm", "8g", 0.1413, 0.6661, 0.7127], ["Sb", "8g", 0.0504, 0.2084, 0.5419]], "relaxed_in": "r²SCAN+rVV10", "starting_structure": "a measured one from the Crystallography Open Database"}, "ground_state": {"method": "r²SCAN+rVV10", "program": "our DFT code", "energy_above_hull_meV_per_atom": null, "magnetic_order_without_4f_moments": "ferromagnetic", "kind_of_order_is_decided_in_this_method": false}, "notes_on_the_results": {"notes": ["The free electrons' plasma energy is 1.47 eV (1.2 across c and 1.9 along c). The plasmon is given for light polarised along c, where the crystal conducts best. That polarisation's ε₁ first rises through zero at 2.41 eV, but with an ε₂ of 8.6 that is too damped to count as a plasmon. The lowest zero that is sharp, or has little loss, is the plasmon at 14.71 eV.", "For light polarised along c, the ε₂ of the transitions between bands is already over 1 at 0.3 eV, the lowest energy that is looked at, so no onset is given. A clear window, in which it stays under 1 just above the plasmon, is looked for only where the plasmon lies under 5 eV.", "At 633 nm, by axis, ε is 0.38 + 15i across c and −2.9 + 11i along c.", "The absorption of a small sphere of it in water has no strong, clear peak between 0.5 and 5 eV, but rises to 54 μm² per μm³ by 5 eV. The sphere's plasmon needs ε₁ near −3.5 and a small ε₂.", "From 1.05 eV to 2.41 eV, ε₁ is negative for one polarisation and positive for another, and that is the widest of several such stretches. But to count as hyperbolic it has to be larger in size than ε₂ in both, and no such range is 0.05 eV wide. Within that stretch it comes nearest at 1.36 eV, where ε is 3.5 + 18i across c and −3.7 + 19i along c.", "The remaining notes are on the crystal's structure and ground state.", "The magnetic order is undecided, since a rougher run with opposed spins, which are slight within the atomic spheres, ended near or below parallel spins and wasn't followed up. DFT often gives a metal weak moments, outside its 4f shells, that the real one lacks, so this one's may not be real. In the real crystal, ordered 4f spins can induce such weak moments, and set their order.", "Its lanthanide's own metal may have a lower magnetic order or stacking than we have counted, which could raise the energy above the hull slightly."]}, "run_times": {"this_property": ["Our DFT code, r²SCAN+rVV10 single point with independent-particle optics (32 atoms, 108 k-points, 360 empty bands, k·p interpolation between the k-points, spin-polarised): 2.0 h on 32 vCPUs (AMD EPYC)."]}}